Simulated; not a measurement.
{"formula": "Ag2ZnSnTe2S2", "space_group": "Fmm2", "property": "surface energy and work function", "of": {"face": "(0 0 1)", "terminations": ["2 Ag, with 2 S at 1.31 Å beneath it as cut", "2 Te, with Sn at 1.53 Å beneath it as cut"]}, "method": {"name": "r²SCAN+rVV10 on a slab", "program": "dft", "known_error": "In our r²SCAN tests, work functions were 0.2 eV too low on average and up to 0.7 (37 faces of 16 crystals), and five elements' mean surface energies within 21% of measurement; compounds' are untested."}, "notes": ["The surface stress is rough: in our test on one face of a metal, it went from 0.8 to 1.9 N/m with the mesh and the thickness.", "The cut breaks 11.6 Ag–Te (2.79 Å) bonds per nm², for the two new faces together.", "The slab's two sides differ, so its energy and stress are their means, and any pair of numbers is in the order of the terminations.", "The slab is bare and stoichiometric. A learned potential (PET-OMat) chose its cut and starting positions, from which r²SCAN+rVV10 relaxed it, with its middle held. A reconstruction may have been missed, and no other thickness was tried.", "The values leave out spin–orbit coupling.", "The remaining notes are on the crystal's structure and ground state.", "r²SCAN+rVV10 puts Cu's and Ag's filled d levels too high, so such a compound's gap is typically 0.6 to 1.1 eV too narrow, and can close."], "caution": "Some of these results are doubtful; see the notes after them.", "structure": {"cell": {"a": 8.039, "b": 8.58, "c": 12.425}, "sites": [["Ag", "8b", 0.25, 0.25, 0], ["Zn", "4a", 0, 0, 0.2076], ["Sn", "4a", 0, 0, 0.7222], ["Te", "8c", 0, 0.2347, 0.3451], ["S", "8d", 0.2492, 0, 0.1051]], "relaxed_in": "r²SCAN+rVV10", "starting_structure": "a calculated one from the Open Quantum Materials Database", "slab": {"atoms": 48, "thickness_A": 18.6, "surface_cell": {"a": 5.88, "b": 11.76, "gamma": 86.3}}}, "values": {"mean_surface_energy_J_per_m2": 0.51, "work_function_eV": [4.24, 4.75], "mean_tensile_surface_stress_averaged_over_directions_N_per_m": 0.5, "outer_atoms_move_out_from_slab_middle_A": [{"Ag": {"least": -1.32, "greatest": -0.4}}, {"Te": 0.03}]}, "ground_state": {"method": "r²SCAN+rVV10", "program": "dft", "energy_above_hull_meV_per_atom": 114, "magnetic_order": "none"}, "notes_on_the_results": {"notes": ["Relaxing forms new Ag–S bonds of 2.50 Å, and doubles the face's cell.", "It moves S atoms by up to 1.6 Å, so the values are of a face that has rearranged, and may no longer end as it was cut.", "Another cut of this face gives 0.48 J/m², as the mean of its two sides."]}, "run_times": {"this_property": ["The learned potential PET-OMat, first guess at the structure, which DFT may not use (8 atoms): 7 s on 4 vCPUs (Intel Xeon).", "The learned potential PET-OMat, screening and relaxations of candidate slabs, 3 runs (at most 112 atoms): from 75 s (1 face) to 6.3 min (13 faces) on 16 vCPUs (AMD EPYC), summing to 9.3 min.", "r²SCAN+rVV10 relaxation in a fixed cell, 5 runs (cell with vacuum): from 50 s (24 atoms, 25 k-points, 6 steps) to 6.0 min (48 atoms, 28 k-points, 10 steps) on 16 vCPUs (AMD EPYC), summing to 14 min.", "r²SCAN+rVV10 single point, 4 runs: from 73 s (8 atoms, 1,100 k-points) to 3.1 min (8 atoms, 1,040 k-points) on 4 vCPUs, summing to 7.5 min.", "r²SCAN+rVV10 single point, 6 runs: from 73 s (24 atoms, 100 k-points, cell with vacuum) to 3.0 min (48 atoms, 50 k-points, cell with vacuum) on 16 vCPUs (AMD EPYC), summing to 12 min.", "r²SCAN+rVV10 single point with band energies, 2 runs (cell with vacuum): 2.1 min (24 atoms, 80 k-points, bands at 29 k-points) and 4.1 min (48 atoms, 40 k-points, bands at 22 k-points) on 16 vCPUs (AMD EPYC).", "Together these used 12 vCPU-hours.", "These runs were for 5 cuts of its faces together."]}}